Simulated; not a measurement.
{"property": "charge levels of a point defect", "host": "quartz-type GeO₂", "formula": "GeO2", "space_group": "P3_121", "defect": "N on a site of O", "symbol": "N_O", "method": "The defects' values and the gaps are calculated by DFT, and not measured. The main ones are the hybrid HSE06's, with PBE0's and r²SCAN's beside them where those were obtained. The program is the DFT code, a plane-wave PAW code, at 420 eV, with one mean-value k-point in each supercell. In every functional the cell is held at r²SCAN's lattice, and the host's sites and the distances between them are r²SCAN's. At each charge r²SCAN relaxed many starts in the small cell (sites, bonds made or broken, spins and random moves), and the best of those in the main cell. HSE06 then relaxed the best few at the charges that might be stable, with further starts where a carrier might settle on one atom. PBE0, whose gap is wider, relaxed HSE06's lowest states again. Charged cells have Kumagai and Oba's correction (Phys. Rev. B 89, 195205), by our own code, with the static permittivity. Band edges are the perfect crystal's in the same functional, a hybrid's from a coarse mesh plus r²SCAN's change to a fine one, and they aren't shifted to the measured gap. As a check of the size, r²SCAN's lowest structures were relaxed again in the large cell. There is no spin–orbit coupling, dispersion term or vibrational energy. Each run's spin is collinear and fixed. Open shells with no net spin were tried only on dangling bonds in a covalent crystal, or where some moments had turned over by themselves. Holes on separate anions were mostly tried only with parallel spins, so their net spin is undecided.", "known_error": "Against 60 measured levels of pairs, most of them in Si and none a deep one in an oxide, this method's HSE06 missed by 0.09 eV on average and by at most 0.42, so close levels or spins may be in the wrong order, and 14 of the 60 came out metastable or at or beyond a band's edge. Against 18 measured binding energies HSE06 missed by 0.21 eV on average and by at most 0.74, nearly always binding too strongly. Other functionals' values weren't checked against measurements. Levels in wide-gap oxides and nitrides are probably less sure, since they move with the share of exact exchange. The large cell moved about 95% of r²SCAN's levels and bindings by 0.09 eV or less, though it tends to move a layered host's further. Searching 61 defects again, with three times the random moves, found a lower state in HSE06 for 5 of them, by 0.2 to 0.5 eV, and at 7 of 183 stable charges.", "definitions": "Each charge has the lowest sites, shape and spin that were found for it, so a level may join states on unlike sites. Levels are thermodynamic. Stable charges, structures and unlabelled values are HSE06's. A level at or just beyond an edge is of a localised state, and may lie inside the real gap, above all where HSE06's is too narrow. Another functional's values are for the same charges, from its own valence band, and may lie outside its own gap. They're left out where no such state was obtained in it, or its lowest isn't counted. A state isn't counted if a carrier has over 30% of its weight spread on the far half of the atoms, so shallow, hydrogen-like levels are missing, and such a donor or acceptor shows as charged across the gap. Nor is one in which the host breaks down at an extreme charge, by joining its anions with more holes than the parts bring or by further atoms leaving their sites, though most that have a milder charge's shape do count, as do most pairs with v_O at +2. Such states weren't searched in full. A state's energy is its cell's less the perfect cell's, with its electrons exchanged at the valence band's top and no reservoir for its atoms. Its nearest atoms are in Å from its middle. An atom's moment is the spin in its share of the cell, which can be a neighbour's dangling bond's. A small v is a vacancy.", "notes_with_values_in_HSE06_unless_they_name_another_method": ["Some of these results are doubtful; see the notes after them."], "band_gap_eV": {"HSE06": 5.47, "PBE0": 6.21, "r2SCAN": 4.22}, "stable_charges_in_HSE06": [2, 1, 0, -1], "charge_transition_levels": [{"transition": "(+2/+1)", "above_valence_band_eV": {"HSE06": 1.15, "PBE0": 1.54, "r2SCAN": 0.15, "r2SCAN_in_the_large_cell": 0.19}, "below_conduction_band_in_HSE06_eV": 4.32}, {"transition": "(+1/0)", "above_valence_band_eV": {"HSE06": 1.42, "PBE0": 1.81, "r2SCAN": 0.58, "r2SCAN_in_the_large_cell": 0.58}, "below_conduction_band_in_HSE06_eV": 4.05}, {"transition": "(0/-1)", "above_valence_band_eV": {"HSE06": 3.51, "PBE0": 3.91, "r2SCAN": 2.62, "r2SCAN_in_the_large_cell": 2.63}, "below_conduction_band_in_HSE06_eV": 1.96}], "states": [{"method": "HSE06", "charge": 2, "stable_for_fermi_levels_eV": [0.0, 1.15], "net_spin_μB": 1, "structure": "One Ge lies between the sites, with 3 O at 1.70 to 1.92 Å and 1 N at 1.95 Å. One N lies between the sites, with 1 O at 1.30 Å and 2 Ge at 1.95 to 1.97 Å. A 2-fold site of O is empty, 1.81 Å from the Ge and 1.06 Å from the N. A 4-fold site of Ge is empty, 1.19 Å from the Ge and 1.18 Å from the N. The two empty sites are 1.74 Å apart. Those two atoms are 1.95 Å apart. Its largest moments, in μB, are 0.62 on N and 0.34 on O.", "energy_eV": {"HSE06": 182.977}, "of_which_Kumagai_Oba_correction_eV": 1.069, "nearest_atoms": ["Ge -0.13 0.20 1.09", "N -0.02 -0.20 -0.81", "O -1.13 -0.66 -1.31", "O -1.22 1.51 1.00", "O -0.79 -1.25 1.72", "Ge 1.55 -0.57 -1.94", "O 1.40 0.48 2.22", "O 2.94 -0.69 -0.96"], "next_state_found": {"method": "HSE06", "higher_by_eV": {"HSE06": 0.09}, "net_spin_μB": 1, "structure": "One Ge lies between the sites, with 4 O at 1.72 to 2.02 Å, 1 N at 1.93 Å and 1 Ge at 2.70 Å. One O lies between the sites, with 1 N at 1.28 Å and 1 Ge at 1.93 Å. One N lies 0.38 Å from a 2-fold site of O, with 1 O at 1.28 Å and 2 Ge at 1.92 to 1.93 Å. A 4-fold site of Ge is empty, 1.46 Å from the Ge, 1.38 Å from the O and 1.37 Å from the N. A 2-fold site of O is empty, 3.19 Å from the Ge, 1.33 Å from the O and 2.46 Å from the N. The two empty sites are 1.74 Å apart. Its largest moments, in μB, are 0.57 on N and 0.36 on O."}}, {"method": "HSE06", "charge": 1, "stable_for_fermi_levels_eV": [1.15, 1.42], "net_spin_μB": 2, "structure": "One N lies on a 2-fold site of O, with 2 Ge at 1.93 to 1.95 Å. Its largest moments, in μB, are 1.83 on N.", "energy_eV": {"HSE06": 184.129}, "of_which_Kumagai_Oba_correction_eV": 0.284, "nearest_atoms": ["N 0.00 0.00 0.00", "Ge -1.77 -0.11 0.76", "Ge 1.18 -0.56 -1.45"], "next_state_found": {"method": "HSE06", "higher_by_eV": {"HSE06": 0.73}, "net_spin_μB": 0, "structure": "One Ge lies between the sites, with 3 O at 1.71 to 2.03 Å and 1 N at 1.84 Å. One N lies between the sites, with 1 O at 1.44 Å and 2 Ge at 1.84 to 1.86 Å. A 2-fold site of O is empty, 1.71 Å from the Ge and 1.10 Å from the N. A 4-fold site of Ge is empty, 1.07 Å from the Ge and 1.20 Å from the N. The two empty sites are 1.74 Å apart. Those two atoms are 1.84 Å apart."}}, {"method": "HSE06", "charge": 0, "stable_for_fermi_levels_eV": [1.42, 3.51], "net_spin_μB": 1, "structure": "One N lies on a 2-fold site of O, with 2 Ge at 1.83 Å. Its largest moments, in μB, are 0.92 on N.", "energy_eV": {"HSE06": 185.549}, "of_which_Kumagai_Oba_correction_eV": 0, "nearest_atoms": ["N 0.00 0.00 0.00", "Ge 0.55 -1.67 -0.49", "Ge -1.11 0.32 1.42"]}, {"method": "HSE06", "charge": -1, "stable_for_fermi_levels_eV": [3.51, 5.47], "net_spin_μB": 0, "structure": "One N lies on a 2-fold site of O, with 2 Ge at 1.74 Å.", "energy_eV": {"HSE06": 189.06}, "of_which_Kumagai_Oba_correction_eV": 0.271, "nearest_atoms": ["N 0.00 0.00 0.00", "Ge -1.66 0.31 -0.39", "Ge 0.68 0.75 1.41"]}], "search": {"charges_tried": [-3, -2, -1, 0, 1, 2, 3], "r2SCAN_relaxations_in_the_small_cell": 619, "r2SCAN_relaxations_in_the_main_cell": 34, "HSE06_relaxations": 14}, "host_crystal": {"lattice": "relaxed in r²SCAN", "primitive_cell_Å": ["4.9865 0.0000 0.0000", "-2.4932 4.3184 0.0000", "0.0000 0.0000 5.6772"], "atoms_Å": ["Ge 2.2495 0.0000 1.8924", "Ge -1.1247 1.9481 3.7848", "Ge 1.3685 2.3703 0.0000", "O -1.2737 3.0090 2.4028", "O 0.5242 1.7109 4.2952", "O 0.7495 3.9169 0.5104", "O 3.2427 0.4015 3.2744", "O 1.2196 1.3094 1.3820", "O 3.0174 2.6075 5.1668"], "static_permittivity_in_r2SCAN_xx_yy_zz": [5.9, 5.9, 6.0], "supercells": {"small": {"atoms": 72, "nearest_image_Å": 10.3}, "main": {"atoms": 126, "nearest_image_Å": 12.4, "matrix": [[0, 1, -2], [2, -1, 0], [-3, -2, 0]], "k_point": [0.23, 0.353, -0.208]}, "large": {"atoms": 270, "nearest_image_Å": 16}}}, "notes_on_the_results": {"notes_with_values_in_HSE06_unless_they_name_another_method": ["N_O(+2) has more of the host's atoms off their sites than at -1, so its further carriers may be held by the rearranged host as much as by the defect.", "N_O(+2) has a state in which atoms of the host have joined or left their sites, which isn't counted, whether the host or a guest holds the further holes. It would lie under the less positive charges for a Fermi level below 1.73 eV. The state that is given lies 0.89 eV above it.", "N_O(+3) has a state in which atoms of the host have joined or left their sites, which isn't counted, whether the host or a guest holds the further holes. It would lie under the less positive charges for a Fermi level below 1.61 eV.", "In HSE06 the host traps a hole by itself, 0.03 eV from the band's edge, so a further one that a defect holds no more than 0.05 eV deeper isn't counted."]}, "run_times": ["search of many r²SCAN relaxations, four at a time, in the small cell, 7 runs (72 atoms): 634 to 3,522 s each on 16 vCPUs (AMD EPYC).", "r²SCAN relaxation, in the main cell, 35 runs: 32 to 229 s each on 8 vCPUs (AMD EPYC).", "HSE06 band edges, in the primitive cell (9 atoms): 16 s on 32 vCPUs (AMD EPYC).", "r²SCAN band edges, in the primitive cell, 2 runs (9 atoms): 5 to 15 s each on 32 vCPUs (AMD EPYC).", "HSE06 relaxation, in the main cell, 15 runs: 5 to 16 s each on one H100.", "r²SCAN relaxation, in the large cell, 5 runs: 4 to 11 s each on one H100.", "PBE0 relaxation, in the main cell, 5 runs: 5 to 9 s each on one H100.", "PBE0 band edges, in the primitive cell (9 atoms): 15 s on 32 vCPUs (AMD EPYC)."]}